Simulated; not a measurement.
{"formula": "C4H2O4N2", "space_group": "P2_1/c", "property": "band gap under pressure", "method": {"name": "r²SCAN+rVV10, from cells of slightly less and more volume with the shape and atoms relaxed, at 0 K", "program": "dft", "known_error": "In our tests of r²SCAN on nine mostly stiff crystals without moments, the gap's dE/d ln V was on average 1.0 eV from the measured one and its dE/dP 7 meV per GPa, though a soft crystal's error per GPa can be many times that."}, "notes": ["Its molecules, chains or layers are only weakly bound to one another, so the modulus, and any slope per GPa, is rough.", "The remaining notes are on the crystal's structure and ground state.", "In a crystal of molecules, the gap in r²SCAN+rVV10 was typically 35 to 45% narrower than by G₀W₀ in our tests."], "values": {"gap_slope_with_pressure_meV_per_GPa": -56.3, "gap_slope_with_log_volume_eV": 1.4, "least_direct_gap_slope_with_log_volume_eV": 1.42, "hydrostatic_bulk_modulus_GPa": 24.8}, "structure": {"cell": {"a": 4.961, "b": 8.565, "c": 6.37, "beta": 123.19}, "sites": [["C", "4e", 0.1087, 0.1362, 0.437], ["C", "4e", 0.34, 0.0263, 0.6507], ["H", "4e", 0.3705, 0.6772, 0.3325], ["O", "4e", 0.2179, 0.2485, 0.3916], ["O", "4e", 0.3747, 0.555, 0.7268], ["N", "4e", 0.2113, 0.6021, 0.1926]], "relaxed_in": "r²SCAN+rVV10", "starting_structure": "a measured one from the Crystallography Open Database"}, "ground_state": {"method": "r²SCAN+rVV10", "program": "dft", "energy_above_hull_meV_per_atom": 145, "band_gap_eV": 2.49, "magnetic_order": "none"}, "notes_on_the_results": {"notes": ["With 2% less and more volume (steps of 0.02 in ln V), and the shape and atoms relaxed, the pressure changes by +0.54 and −0.45 GPa, which is a bulk modulus of 24.8 GPa. Each 1% of volume changes a by 0.39%, b by 0.18% and c by 0.44%, and the angles too.", "The r²SCAN+rVV10 gap changes by −28 meV when squeezed and by +28 meV when stretched, so dE/d ln V is 1.40 eV and dE/dP is −56.3 meV per GPa.", "The least direct gap changes by −29 meV when squeezed and by +28 meV when stretched, so its dE/d ln V is 1.42 eV and its dE/dP is −57.2 meV per GPa.", "The remaining notes are on the crystal's structure and ground state.", "Its volume ends 7% smaller than in the measured structure from which it began. The calculation leaves out thermal and zero-point expansion."]}, "run_times": {"this_property": ["r²SCAN+rVV10 relaxation in a fixed cell, 9 runs (24 atoms, 168 k-points): from 6 s (2 steps) to 53 s (6 steps) on 16 vCPUs, summing to 2.9 min.", "r²SCAN+rVV10 single point with band energies, 3 runs (24 atoms, 48 k-points): from 8 s (bands at 71 k-points) to 11 s (bands at 53 k-points) on 16 vCPUs (Intel Xeon), summing to 28 s.", "Together these used 54 vCPU-minutes."]}}